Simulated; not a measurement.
{"fragment": "SiH2(CH3)2", "formula": "SiC2H8", "face": "Pt(111)", "about": "Part of a network of reactions for the thermal atomic layer deposition of Pt on itself. The slab was cut from the crystal at rev-vdW-DF2's lattice (a = 3.954 Å), and is 6.8 Å thick, with its lowest 50% of atoms held. In rev-vdW-DF2's tests of this slab with Cl, CO and an adatom, a finer k-mesh than the energies' moved an energy of adsorption by up to 0.02 eV (1.5%), a wider cell (where the site was the same) by 0.03 eV (1.7%), and more held layers by 0.04 eV (2.7%), where the percentages are of those energies' mean size.", "method": "Plane-wave PAW DFT. rev-vdW-DF2 made the structures and vibrations, from starts that learned potentials proposed, and r²SCAN+rVV10, optB88-vdW and RPBE are single points on those structures. optB88-vdW is close kin to rev-vdW-DF2, so their agreement shows little, and RPBE has no dispersion, so it binds large fragments too weakly. A star marks what is adsorbed. Each fragment is alone in its cell on a clean face, where a film that grows is crowded and rough. Energies are electronic, with no zero-point energy unless they say so. The slab is Pt76, with its lowest 38 atoms held, in a cell of 1.29 nm² by 25 Å, with a dipole correction. Its k-mesh is 2×2 shifted for structures and 3×3 shifted for energies, which are extrapolated from a Gaussian smearing of 0.2 eV. Each energy had a search for lower electronic states. rev-vdW-DF2's also tested for a magnet, and the other methods have spin only where it found one. Free molecules and solids were relaxed in rev-vdW-DF2 too, in cells and meshes of their own, and each method has one cutoff for them and the slab. Atoms count as bonded within 1.22 times the sum of their covalent radii plus 0.1 Å, and hollows of different stacking aren't told apart. Wavenumbers are with the slab held still, so by the reduced mass the stretch of a bond to one of its atoms is too low, by up to about half where that atom is much the lighter.", "search": "The learned potential PET-MAD relaxed 112 starts, which were made by bringing the free molecule down onto the face, so a form that lies behind a barrier isn't among them. It then tried 64 changes to the lowest. Another learned potential relaxed 144 more starts. DFT relaxed 5 of the proposed structures.", "known_errors": ["Against 9 binding energies of H, O and small molecules on Ru, Rh and Ir, derived from measurements, the mean absolute error was 0.33 eV (29% of the mean size) in rev-vdW-DF2, 0.49 (43%) in r²SCAN+rVV10, 0.33 (29%) in optB88-vdW and 0.29 (25%) in RPBE. In rev-vdW-DF2, all of them were too strong. RPBE's error is mostly that of NH₃ and two alkanes, which it binds too weakly or not at all. In rev-vdW-DF2, 7 differences between them of over 0.2 eV (0.61 on average) were 25% off, and 100% had the right sign. So rev-vdW-DF2 missed our pass mark (0.2 eV and 25%, with differences under 50% off and 85% right in sign). Trends between faces are barely tested. No measured case had a halogen, a precursor or a large ligand, or was on Mo or a compound.", "A random 75 early fragments were searched again, about three times as hard and from another seed. In rev-vdW-DF2 that found a state over 0.1 eV lower (3% of a mean formation energy) in 6 of them, by at most 0.8 eV. The larger ones among them had had about 50 to 65 starts on PET-MAD, where later ones have 112."], "first_starts_that_became_something_else_on_PET-MAD": {"SiH(CH3)2* + H*": 38, "Si(CH3)2* + 2 H*": 33}, "outcome": "No minimum was found in which it stays whole. In rev-vdW-DF2 the lowest of its starts relaxed to SiH(CH3)2* + H*.", "run_times": ["a search for a fragment's poses with the learned potential PET-MAD (87 atoms): 679 s on 16 vCPUs (AMD EPYC).", "relaxations with a learned potential, and not DFT (87 atoms): 35 s on one shared H100.", "rev-vdW-DF2 relaxation of a slab, 6 runs (76 to 87 atoms): 85 to 1,247 s each on 16 vCPUs (AMD EPYC, Intel Xeon).", "rev-vdW-DF2 single point on a slab, with a search for lower electronic states, 2 runs (76 atoms): 26 to 482 s each on 16 vCPUs (AMD EPYC).", "r²SCAN+rVV10 single point on a slab, with a search for lower electronic states (76 atoms): 201 s on 16 vCPUs (AMD EPYC).", "optB88-vdW single point on a slab, with a search for lower electronic states (76 atoms): 106 s on 16 vCPUs (AMD EPYC).", "RPBE single point on a slab, with a search for lower electronic states (76 atoms): 88 s on 16 vCPUs (Intel Xeon)."]}